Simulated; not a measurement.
{"formula": "MnIr2", "space_group": "Cm", "property": "surface energy and work function", "of": {"face": "(1 0 0)", "terminations": ["Ir, with Mn at 0.56 Å beneath it as cut", "Mn, with Ir at 0.47 Å beneath it as cut"]}, "method": {"name": "r²SCAN on a slab", "program": "dft", "known_error": "In our r²SCAN tests on four faces of Fe and Ni, work functions were 0.25 to 1.0 eV too low, and Fe's mean surface energy matched measurement; other magnets' are untested."}, "notes": ["Those differ slightly, which adds to the error of any difference between the runs, and can by itself fail a check.", "The slab was started in the crystal's magnetic order, and no other was tried at the face.", "The surface stress is rough: in our test on one face of a metal, it went from 0.8 to 1.9 N/m with the mesh and the thickness.", "The moments are sizes, for each element's outermost atoms, however deep those lie. Each is within a sphere whose radius is about 0.4 of its atom's shortest bond, so a change in that bond at the face changes the value by that alone.", "The slab's two sides differ, so its energy and stress are their means, and any pair of numbers is in the order of the terminations.", "The slab is bare and stoichiometric. A learned potential (PET-OMat) chose its cut and starting positions, from which r²SCAN relaxed it, with its middle held. A reconstruction may have been missed, and no other thickness was tried.", "The values leave out spin–orbit coupling.", "The remaining notes are on the crystal's structure and ground state.", "r²SCAN can give a metal moments that are too large, or that the real one lacks, and can choose the wrong order.", "r²SCAN's large moments on Mn made several metals' volumes over 5% too large in our tests."], "caution": "The crystal's structure or ground state is in some doubt; see the notes after the results.", "values": {"mean_surface_energy_J_per_m2": 2.42, "work_function_eV": [4.86, 4.41], "mean_tensile_surface_stress_averaged_over_directions_N_per_m": 2.0, "outer_atoms_move_out_from_slab_middle_A": [{"Ir": -0.14}, {"Mn": -0.01}], "moment_within_spheres_of_topmost_atoms_μB": [{"Mn": 3.93}, {"Mn": 4.04}], "their_moment_within_spheres_in_the_crystal_μB": [{"Mn": 3.6}, {"Mn": 3.69}]}, "structure": {"cell": {"a": 9.834, "b": 2.737, "c": 6.424, "beta": 103.56}, "sites": [["Mn", "2a", 0, 0, 0], ["Mn", "2a", 0.3246, 0, 0.6611], ["Ir", "2a", 0.0494, 0, 0.6126], ["Ir", "2a", 0.3836, 0, 0.2775], ["Ir", "2a", 0.6603, 0, 0.3284], ["Ir", "2a", 0.7216, 0, 0.9413]], "relaxed_in": "r²SCAN", "starting_structure": "a calculated one from the Alexandria database", "slab": {"atoms": 36, "thickness_A": 14.3, "surface_cell": {"a": 5.47, "b": 6.42, "gamma": 90.0}}}, "ground_state": {"method": "r²SCAN", "program": "dft", "energy_above_hull_meV_per_atom": 46, "magnetic_order": "antiferromagnetic"}, "notes_on_the_results": {"notes": ["The cut breaks 28.4 Mn–Ir (2.66 to 2.72 Å), 17.1 Ir–Ir (2.66 to 2.74 Å) and 11.4 Mn–Mn (2.77 to 2.83 Å) bonds per nm², for the two new faces together.", "Another cut of this face gives 2.54 J/m², as the mean of its two sides.", "The remaining notes are on the crystal's structure and ground state.", "In its magnetic order, a distortion strains the crystal by up to 0.4% and shifts atoms by up to 0.03 Å, which is averaged out in the structure that is given."]}, "run_times": {"this_property": ["The learned potential PET-OMat, first guess at the structure, which DFT may not use (12 atoms): 11 s on 4 vCPUs (AMD EPYC).", "The learned potential PET-OMat, screening and relaxations of candidate slabs, 3 runs (at most 96 atoms): from 49 s (1 face) to 5.0 min (14 faces) on 16 vCPUs (AMD EPYC), summing to 7.7 min.", "r²SCAN relaxation in a fixed cell (36 atoms, 35 k-points, spin-polarised, cell with vacuum, 6 steps): 6 s on one H100 GPU.", "r²SCAN relaxation in a fixed cell, 2 runs (spin-polarised, cell with vacuum, 5 steps): 99 s (36 atoms, 35 k-points) and 2.2 min (24 atoms, 56 k-points) on 16 vCPUs (Intel Xeon).", "r²SCAN single point (36 atoms, 80 k-points, spin-polarised, cell with vacuum): 3.7 min on 16 vCPUs (Intel Xeon).", "r²SCAN single point, 3 runs (spin-polarised): from 6 s (24 atoms, 110 k-points, cell with vacuum) to 7 s (12 atoms, 1,280 k-points) on one H100 GPU, summing to 20 s.", "r²SCAN single point (36 atoms, 80 k-points, spin-polarised, cell with vacuum): 17 min on 16 vCPUs (Intel Xeon 6975P-C).", "r²SCAN relaxation in a fixed cell, 3 runs (spin-polarised, cell with vacuum, 5 steps): from 94 s (24 atoms, 56 k-points) to 3.9 min (36 atoms, 42 k-points) on 16 vCPUs, summing to 8.2 min.", "r²SCAN single point, 4 runs (spin-polarised): from 1.9 min (24 atoms, 110 k-points, cell with vacuum) to 3.6 min (36 atoms, 90 k-points, cell with vacuum) on 16 vCPUs (Intel Xeon), summing to 10 min.", "Together these used 14 vCPU-hours and 26 s of an H100.", "These runs were for 6 cuts of its faces together."]}}